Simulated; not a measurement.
{"formula": "Pd5Sb2Te2", "space_group": "C2/m", "property": "Bader charges", "method": {"name": "r²SCAN, with Bader's analysis of the density", "program": "our DFT code", "known_error": "In our tests on over 100 crystals, our DFT code's and VASP's mean charges of an element differed by 0.01 e in the median, and by about 0.3 e at most, in perchlorates, where our DFT code's match a calculation with all the electrons."}, "notes": ["Sites are numbered by element in the order of the structure's list, and are given only where an element's atoms differ by 0.05 e or more.", "A Bader charge is not an oxidation state: in a salt it's usually smaller, and in an alloy it also counts how the atoms share the space.", "Our own script averages the atoms' charges, and gives any maximum of the density on a bond between two like atoms of a non-metal or metalloid to those atoms.", "Electrons between the atoms, as in an electride, count as an atom's unless the density has a maximum there.", "The values leave out spin–orbit coupling."], "structure": {"cell": {"a": 12.97, "b": 4.081, "c": 8.76, "beta": 123.24}, "sites": [["Pd", "2a", 0, 0, 0], ["Pd", "4i", 0.1001, 0, 0.7839], ["Pd", "4i", 0.4095, 0, 0.7162], ["Sb", "4i", 0.351, 0, 0.9773], ["Te", "4i", 0.1382, 0, 0.512]], "relaxed_in": "r²SCAN", "starting_structure": "a calculated one from the Alexandria database"}, "values": {"mean_charges_e": {"Pd": -0.25, "Sb": 0.49, "Te": 0.13}, "charges_of_unlike_sites_e": {"Pd1": -0.29, "Pd2": -0.29, "Pd3": -0.19}, "mean_basin_volumes_Å3": {"Pd": 19.1, "Sb": 21.7, "Te": 27.6}}, "ground_state": {"method": "r²SCAN", "program": "our DFT code", "energy_above_hull_meV_per_atom": 90, "magnetic_order": "none"}, "run_times": {"this_property": ["Our DFT code, r²SCAN single point with Bader charges (9 atoms, 450 k-points): 14 s on 16 vCPUs (Intel Xeon)."]}}